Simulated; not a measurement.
{"formula": "Sr6Ni5O15", "space_group": "R32", "property": "vacancy", "of": {"defect": "O vacancy", "site": ["O", "18f", 0.0193, 0.1643, 0.1232], "charge": 0}, "method": {"name": "r²SCAN+U (U = 2.4 eV on Ni) supercell, relaxed in a fixed cell", "program": "dft", "known_error": ""}, "notes": ["It is in a ferromagnetic supercell of 104 atoms that repeats every 11.7 Å.", "With a U, the energy of elemental O has a shift that is fitted to measured formation enthalpies.", "In the compound the chemical potential of O is at most its element's, and wherever it is lower, the vacancy costs less by as much.", "Only the neutral defect was calculated, though in a crystal with a gap a charged one may cost less.", "An element's sites are numbered in the order in which the structure lists them.", "The remaining notes are on the crystal's structure and ground state.", "In our tests on oxides of divalent Mn or Ni, the gap in r²SCAN with a U was mostly too narrow, by up to 1.8 eV.", "r²SCAN+U can choose the wrong magnetic order, or give one to a crystal that really has none."], "caution": "Some of these results are doubtful; see the notes after them.", "values": {"formation_energy_with_its_atom_put_in_its_element_eV": 0.8, "element_as": "O₂'s fitted energy", "change_of_net_moment_muB": 0.0}, "structure": {"cell": {"a": 9.435, "c": 12.535}, "sites": [["Sr", "9d", 0.3534, 0, 0], ["Sr", "9e", 0.6648, 0, 0.5], ["Ni", "3a", 0, 0, 0], ["Ni", "6c", 0, 0, 0.2091], ["Ni", "6c", 0, 0, 0.4046], ["O", "9e", 0.1507, 0, 0.5], ["O", "18f", 0.0101, 0.8508, 0.6872], ["O", "18f", 0.0193, 0.1643, 0.1232]], "relaxed_in": "r²SCAN+U (U = 2.4 eV on Ni)", "starting_structure": "a guess, made by putting other elements into another crystal's structure, and relaxing or resizing it with learned potentials"}, "ground_state": {"method": "r²SCAN+U", "program": "dft", "energy_above_hull_meV_per_atom": 9, "magnetic_order": "ferromagnetic", "kind_of_order_is_decided_in_this_method": false}, "notes_on_the_results": {"notes": ["Those differ slightly, which adds to the error of any difference between the runs, and can by itself fail a check.", "Of the sites that DFT relaxed, the cheapest is O3.", "Relaxing moves the nearest atoms: 2 Ni by between 0.14 Å inwards and 0.28 Å outwards. The distances that shorten by 0.4 Å or more, to under 3.6 Å, are 1 O–O from 3.89 to 3.44 Å and 1 O–O from 4.09 to 3.53 Å. One further O atom moves by 0.7 Å.", "The crystal's gap in r²SCAN+U is 1.18 eV, and the vacancy leaves no level deep in it, and no free electrons or holes. Its filled levels lie up to about 0.2 eV above the valence band, so any electrons that it frees lie there or lower.", "Taken as a simple anion's, the vacancy frees two electrons. A U can hold them on single atoms, so relaxations were started with them on chosen atoms, and with none chosen. In the lowest, they go mainly to 1 Ni at 1.8 Å and 1 Ni at 4.5 Å from the empty site. The moment within those atoms' spheres is 0.9 μB, against 0.0 in the crystal. Of the four starts, one ended in that state. The start on 1 Ni at 1.8 Å and 1 Ni at 2.1 Å ended with them partly on 1 Ni at 1.8 Å, 0.50 eV higher. The start on 1 Ni at 1.8 Å and 1 Ni at 3.8 Å ended with them on 1 Ni at 1.8 Å and 1 Ni at 3.8 Å, 0.05 eV higher, and with a net moment of 6.0 μB in the cell against the lowest's 8.0. The start on 1 Ni at 3.8 Å and 1 Ni at 4.2 Å ended with them on 1 Ni at 1.8 Å and 1 Ni at 4.2 Å, 0.20 eV higher. Other placements may be lower.", "A learned potential (PET-OMat) gave DFT its first guess, and found no other low minimum by pushing the atoms around this vacancy. Further sites were relaxed only with that potential, which puts O1 and O2 higher, though it can misrank them.", "The remaining notes are on the crystal's structure and ground state.", "The magnetic order is undecided, since the lowest states are too close to rank with confidence.", "The gap depends on the order: in r²SCAN+U and on the same k-points, another state, with opposed spins and no net moment, has a gap that is 0.07 eV wider."]}, "run_times": {"this_property": ["The learned potential PET-OMat, relaxations of a supercell with a vacancy (103 atoms, 3 defect positions): 1.7 min on 16 vCPUs (AMD EPYC).", "r²SCAN+U relaxation in a fixed cell, 4 runs (4 k-points, spin-polarised): from 3.1 min (104 atoms, 6 steps) to 11 min (103 atoms, 11 steps) on 16 vCPUs (Intel Xeon), summing to 25 min.", "r²SCAN+U single point (26 atoms, 16 k-points, spin-polarised): 23 s on 4 vCPUs (Intel Xeon).", "r²SCAN+U single point, 2 runs (spin-polarised): 24 s (26 atoms, 108 k-points) and 9.6 min (103 atoms, 3×3×3 k-mesh) on 16 vCPUs (Intel Xeon).", "r²SCAN+U relaxation in a fixed cell (103 atoms, 4 k-points, spin-polarised, 10 steps): 55 min on 16 vCPUs (Intel Xeon).", "Together these used 25 vCPU-hours.", "Its runs, timed or not, include those on the perfect crystal, but not any shared ones behind its element's energy."]}}